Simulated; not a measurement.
{"formula": "KTlIn2I4", "space_group": "P2/m", "property": "electric field gradients and quadrupole couplings", "method": {"name": "r²SCAN+rVV10", "program": "dft", "known_error": "In our tests on 74 crystals, 83 quadrupole couplings of various elements lay typically 10% from the measured ones, and within 25% four times in five, though small ones can be far off."}, "notes": ["The gradients are for atoms at rest. Vzz is the tensor's principal value of largest size. A coupling is the size of eQVzz/h, for the isotope's tabulated quadrupole moment Q (Stone, IAEA, INDC(NDS)-0833, 2021). A site's number counts its element's sites in the structure's order.", "Spin–orbit coupling is left out, which can move the gradients at and beside Tl, In and I. In our tests it moved some heavy elements' by next to nothing, and Bi's in Bi₂Se₃ by over half.", "We haven't compared a gradient at Tl with measurement, so the known error doesn't cover it.", "The remaining notes are on the crystal's structure and ground state.", "Without spin–orbit coupling, the gap in r²SCAN+rVV10 of a halide of Tl or Pb is typically about 10% too narrow.", "With spin–orbit coupling a gap in r²SCAN+rVV10 is usually too narrow, so it needn't be nearer the real one than the gap without."], "caution": "Some of these results are doubtful; see the notes after them.", "values": {"sites": {"K": {"Vzz_1e21_V_per_m2": -0.058, "asymmetry": 0.26, "isotope": "39K", "quadrupole_coupling_size_MHz": 0.084, "highest_NQR_line_MHz": 0.043}, "Tl": {"Vzz_1e21_V_per_m2": 0.24, "asymmetry": 0.98}, "In1": {"Vzz_1e21_V_per_m2": -0.092, "asymmetry": 0.94, "isotope": "115In", "quadrupole_coupling_size_MHz": 1.72, "highest_NQR_line_MHz": 0.265}, "In2": {"Vzz_1e21_V_per_m2": 0.119, "asymmetry": 0.23, "isotope": "115In", "quadrupole_coupling_size_MHz": 2.22, "highest_NQR_line_MHz": 0.368}, "I1": {"Vzz_1e21_V_per_m2": -4.74, "asymmetry": 0.04, "Vzz_axis": "along its bonds to In and K", "isotope": "127I", "quadrupole_coupling_size_MHz": 78.9, "highest_NQR_line_MHz": 23.7}, "I2": {"Vzz_1e21_V_per_m2": 4.76, "asymmetry": 0.2, "Vzz_axis": "along its bonds to In and Tl", "isotope": "127I", "quadrupole_coupling_size_MHz": 79.2, "highest_NQR_line_MHz": 23.6}}}, "structure": {"cell": {"a": 8.507, "b": 4.901, "c": 8.513, "beta": 109.37}, "sites": [["K", "1a", 0, 0, 0], ["Tl", "1f", 0, 0.5, 0.5], ["In", "1e", 0.5, 0.5, 0], ["In", "1g", 0.5, 0, 0.5], ["I", "2m", 0.2519, 0, 0.752], ["I", "2n", 0.2513, 0.5, 0.2492]], "relaxed_in": "r²SCAN+rVV10", "starting_structure": "a calculated one from the Alexandria database"}, "ground_state": {"method": "r²SCAN+rVV10", "program": "dft", "energy_above_hull_meV_per_atom": 43, "magnetic_order": "none"}, "notes_on_the_results": {"notes": ["By Löwdin's projections, I1's p orbital along the axis of Vzz holds 1.82 electrons, and the two across it 1.74 each on average; I2's p orbital along the axis of Vzz holds 1.75 electrons, and the two across it 1.82 each on average. These counts move charge from anions to cations, so they compare only between sites with like neighbours, and to about 0.03 electron. In our tests an imbalance of under 0.2 electron followed the gradient poorly.", "Where the asymmetry is near 1, Vzz's sign and axis say little."]}, "run_times": {"this_property": ["r²SCAN+rVV10 single point with electric field gradients (8 atoms, 120 k-points): 28 s on 4 vCPUs (Intel Xeon).", "r²SCAN+rVV10 single point (8 atoms, 120 k-points): 36 s on 4 vCPUs (Intel Xeon).", "Together these used 4.3 vCPU-minutes."]}}